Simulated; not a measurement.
{"molecule": "Nb(iPr)Cl4", "what": "The cross section and rate for the ionisation of tetrachloro(isopropyl)niobium by electrons, with its polarisability, in the gas", "formula": "C3H7Cl4Nb", "ligands": {"iPr": "isopropyl"}, "about": "Each species is calculated as one molecule in vacuum, in its lowest form found. Molecules are chosen to fill series, and some have never been made.", "series": ["The ions of NbCl4X, in the gas"], "method": {"structure": "The lowest form found of the neutral, a singlet, from starts that the learned potential OrbMol-v2 proposed. It was relaxed in ωB97X-D3(BJ), in PySCF.", "cross_section": "The binary-encounter-Bethe (BEB) model of Kim and Rudd (Phys. Rev. A 50, 3954), a formula with no fitted constant, on the binding and kinetic energies of Hartree–Fock orbitals from PySCF 2.15.1. Those are in def2-TZVP. The level with the largest share (96%) of the orbital that ωB97X-D3(BJ)'s ion lacks is moved to ωB97M-V's vertical ionisation energy, as is any that lies above that, and the others keep Hartree–Fock's energies, which are often too deep. The rates depend strongly on those levels, so they're rougher than the peak. It's the total over all the ions that a collision gives, but leaves out excitation followed by autoionisation. Orbitals of like energies are listed together. Atoms beyond Ne have that basis uncontracted, and SBKJC core potentials, after Huo and Kim (Chem. Phys. Lett. 319, 576). Ionisation from those cores is left out.", "on_G₀W₀'s_levels": "The same sum, on ωB97X-D3(BJ)'s orbitals in that basis, with their binding energies from PySCF's G₀W₀ (density-fitted, by analytic continuation), and with no level moved. Each estimates a band of the photoelectron spectrum, without spin–orbit coupling, though beyond about 20 eV a real band often breaks up into satellites. Levels that DFT puts deeper than 40 eV only keep DFT's energies, and are marked so. A level's make-up is Löwdin's, in the free atoms' orbitals.", "dipole_and_polarisability": "ωB97M-V without its VV10 term, in PySCF, with all electrons in x2c-TZVPPall and diffuse functions. The polarisability is the electronic part alone, from the dipole in small static fields."}, "checks_against_measurements": ["On 1 measured peak cross section of a transition metal's compound, BEB on Hartree–Fock's levels is off by 0.30 Å² (2.0%), but that is too few to judge. BEB on G₀W₀'s levels is off by 9.7%.", "The rates, and the cross sections away from the peak, aren't checked.", "On 23 measured first photoelectron bands of transition metals' compounds (mostly closed shells), G₀W₀ is off by a mean of 0.25 eV (2.6%) and at most 0.7 eV, which passes the limit of 5% that was set beforehand. Their deeper levels aren't checked.", "On 16 measured polarisabilities (of hydrides, halides, three metallocenes and OsO4), ωB97M-V is off by a mean of 0.31 Å³ (3.6%), which passes the limit of 6% that was set beforehand, as do its trends. It had no case like this one, so this counts as unchecked."], "vertical_ionisation_energy_eV": {"ωB97M-V": 9.85, "PBE0-D3(BJ)": 9.59, "r²SCAN-D4": 9.38, "B2GP-PLYP-D3(BJ)": 9.69}, "Hartree–Fock_orbitals_[binding_eV,kinetic_eV,electrons]": [[11.2, 35.5, 2, "moved to the ionisation energy"], [11.9, 25.7, 2], [12.4, 25.5, 4], [12.5, 24.8, 2], [13.0, 27.0, 2], [13.3, 23.3, 2], [14.0, 26.6, 6], [14.4, 26.4, 2], [14.7, 27.6, 2], [14.8, 22.7, 2], [15.2, 26.4, 2], [15.6, 26.4, 4], [16.1, 27.9, 2], [17.1, 25.0, 2], [17.8, 24.8, 2], [22.3, 34.1, 2], [26.2, 34.9, 2], [29.1, 16.5, 2], [29.3, 24.0, 2], [29.6, 20.6, 4], [30.1, 17.0, 2], [50.1, 45.6, 6], [79.7, 31.2, 2], [306.3, 435.9, 6]], "BEB_cross_section_Å²": {"10 eV": 0.0188, "12 eV": 0.294, "15 eV": 2.19, "20 eV": 7.8, "30 eV": 15.6, "50 eV": 22.0, "70 eV": 23.4, "100 eV": 22.7, "200 eV": 17.9, "500 eV": 10.4, "1000 eV": 6.3}, "its_peak": {"eV": 74, "Å²": 23.4}, "BEB_rate_coefficient_for_Maxwellian_electrons_m³_per_s": {"kT = 2 eV": {"value": 3.4e-16, "with_the_methods'_highest_and_lowest_ionisation_energies": [3.4e-16, 3.8e-16]}, "kT = 3 eV": {"value": 3.4e-15, "with_the_methods'_highest_and_lowest_ionisation_energies": [3.4e-15, 3.6e-15]}, "kT = 5 eV": {"value": 2.6e-14, "with_the_methods'_highest_and_lowest_ionisation_energies": [2.6e-14, 2.7e-14]}, "kT = 10 eV": {"value": 1.5e-13, "with_the_methods'_highest_and_lowest_ionisation_energies": [1.5e-13, 1.5e-13]}}, "on_G₀W₀'s_levels": {"G₀W₀_levels_[binding_eV,kinetic_eV,electrons,make-up]": [[10.1, 36.4, 2, "41% C 2p, 25% Cl 3p"], [11.0, 26.1, 2, "99% Cl 3p"], [11.4, 25.8, 6, "91% Cl 3p"], [12.0, 27.8, 2, "78% Cl 3p"], [12.2, 23.9, 2, "90% Cl 3p"], [12.8, 31.2, 2, "54% C 2p, 24% Cl 3p"], [12.9, 25.8, 4, "62% Cl 3p"], [13.2, 25.1, 2, "53% Cl 3p, 20% C 2p"], [13.4, 28.1, 2, "69% Cl 3p"], [13.6, 24.3, 2, "54% Cl 3p"], [14.0, 27.0, 4, "67% Cl 3p"], [14.3, 25.5, 2, "34% C 2p, 33% Cl 3p"], [14.8, 28.5, 2, "63% C 2p, 22% H 1s"], [15.6, 25.2, 2, "64% C 2p, 25% H 1s"], [16.2, 25.1, 2, "64% C 2p, 22% H 1s"], [19.6, 34.7, 2, "32% C 2s, 32% H 1s"], [22.9, 35.8, 2, "48% C 2s, 33% H 1s"], [24.5, 17.4, 4, "89% Cl 3s"], [25.0, 31.0, 2, "46% C 2s, 23% Cl 3s"], [25.1, 16.9, 4, "78% Cl 3s"], [44.5, 45.3, 6, "97% Nb 4p", "DFT's"], [69.9, 31.3, 2, "97% Nb 4s", "DFT's"], [280.2, 435.5, 6, "99% C 1s", "DFT's"]], "BEB_cross_section_Å²": {"12 eV": 0.536, "15 eV": 3.81, "20 eV": 10.5, "30 eV": 19.4, "50 eV": 26.1, "70 eV": 27.3, "100 eV": 26.2, "200 eV": 20.3, "500 eV": 11.7, "1000 eV": 7.03}, "its_peak": {"eV": 70, "Å²": 27.3}, "BEB_rate_coefficient_for_Maxwellian_electrons_m³_per_s": {"kT = 2 eV": 5.3e-16, "kT = 3 eV": 5e-15, "kT = 5 eV": 3.6e-14, "kT = 10 eV": 1.9e-13}, "agreement": "Its first level, at 10.08 eV, is 2% above ωB97M-V's vertical ionisation energy. Its peak is 17% above that on Hartree–Fock's levels, and its rate at kT = 3 eV is 47% above theirs."}, "in_ωB97M-V": {"dipole_moment_D": 2.58, "mean_polarisability_Å³": 21.3}, "atoms_in_ωB97X-D3(BJ)_Å": "Nb 0.000 0.000 0.000; C -2.721 -0.006 -1.601; C -1.312 -0.591 -1.582; C -0.492 -0.294 -2.843; H -3.336 -0.563 -2.329; H -2.716 1.054 -1.892; H -3.217 -0.086 -0.621; H -1.386 -1.681 -1.447; H -0.368 0.789 -3.000; H -1.014 -0.701 -3.726; H 0.506 -0.761 -2.820; Cl 0.777 -2.185 -0.022; Cl 2.106 0.751 -0.463; Cl -0.825 2.131 -0.309; Cl -0.831 -0.163 2.093", "run_times": ["ωB97X-D3(BJ) relaxations of a neutral species, with its vibrations, and its single points in four functionals and with spin–orbit coupling, and its ions at that structure, its Hartree–Fock orbitals and its dipole in small fields, in PySCF (15 atoms): 1,637 s on 8 vCPUs (AMD EPYC).", "ωB97X-D3(BJ) single points of a neutral and its cation, with the neutral's Hartree–Fock orbitals and G0W0 levels, in PySCF (15 atoms): 207 s on 8 vCPUs (Intel Xeon)."]}